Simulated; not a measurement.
{"formula": "Ta4Co5Sb5", "space_group": "I-4", "property": "elastic stiffness", "method": {"name": "r²SCAN, from the stresses under strains of about 1% with the atoms relaxed, at 0 K", "program": "dft", "known_error": "In our tests of r²SCAN on semiconductors and insulators without moments, the bulk modulus was typically 6% from the measured one (167 crystals), and the shear modulus 4%, mostly too high (57)."}, "notes": ["The constants are the independent ones, in Voigt's notation, with x along a and y in the plane of a and b.", "The first three moduli are a polycrystal's, as Hill's means of Reuss's and Voigt's bounds, and they give the sound speeds and the Debye temperature. The hydrostatic bulk modulus is a single crystal's, in the limit of zero pressure. The minimum conductivity is Cahill's estimate of what vibrations alone would carry in the same solid fully disordered, at high temperature, and isn't the crystal's.", "An elastically stable crystal can still have unstable vibrations.", "The values leave out spin–orbit coupling.", "The remaining notes are on the crystal's structure and ground state.", "The gap in r²SCAN is typically 20 to 30% too narrow, by our tests."], "structure": {"cell": {"a": 9.262, "c": 5.913}, "sites": [["Ta", "8g", 0.0965, 0.199, 0.2546], ["Co", "2a", 0, 0, 0], ["Co", "8g", 0.1081, 0.7133, 0.4781], ["Sb", "2c", 0, 0.5, 0.25], ["Sb", "8g", 0.0913, 0.2177, 0.7556]], "relaxed_in": "r²SCAN", "starting_structure": "a calculated one from the Open Quantum Materials Database"}, "values": {"bulk_modulus_GPa": 160, "shear_modulus_GPa": 88.5, "young_modulus_GPa": 224, "poisson_ratio": 0.27, "elastically_stable": true, "elastic_constants_GPa": {"C11": 278, "C12": 100, "C13": 96.5, "C33": 296, "C44": 86.0, "C66": 84.6, "C16": 3.6}, "density_g_per_cm3": 10.7, "hydrostatic_bulk_modulus_GPa": 160, "bulk_modulus_bounds_GPa": [160, 160], "shear_modulus_bounds_GPa": [88.3, 88.6], "universal_anisotropy_index": 0.02, "bulk_over_shear_modulus": 1.81, "young_moduli_along_x_y_z_GPa": [228, 228, 247], "linear_compressibilities_along_x_y_z_per_TPa": [2.14, 2.14, 1.98], "longitudinal_sound_speed_km_per_s": 5.11, "transverse_sound_speed_km_per_s": 2.88, "mean_sound_speed_km_per_s": 3.21, "debye_temperature_K": 363, "minimum_lattice_thermal_conductivity_W_per_m_K": 0.88}, "ground_state": {"method": "r²SCAN", "program": "dft", "energy_above_hull_meV_per_atom": 0, "magnetic_order": "none"}, "run_times": {"this_property": ["r²SCAN relaxation in a fixed cell for the elastic constants, 5 runs (14 atoms, 96 k-points): from 14 s (2 steps) to 44 s (4 steps) on 16 vCPUs (AMD EPYC), summing to 2.5 min."]}}